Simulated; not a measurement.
{"formula": "GaPaS4", "space_group": "I4_1/amd", "property": "band gap", "method": {"name": "HSE06, without phonons or spin–orbit coupling, but for the values that name the coupling", "program": "dft", "known_error": "In our three tests on gaps that end in an empty f level, HSE06 without spin–orbit coupling lay 0 to 1.1 eV above the measured optical gap."}, "notes": ["HSE06's band edges were sought on its k-mesh, at points where the ground state's bands lie at or near their edges, and where its own levels pointed to a narrower gap. So a place that symmetry doesn't fix is usually taken from those bands, and is only rough.", "The change that spin–orbit coupling makes to the gap is from HSE06 made self-consistent with it.", "Coordinates of k are in the reciprocal axes of the conventional cell.", "The remaining notes are on the crystal's structure and ground state.", "Few compounds of Pa have been made, so a missing competing phase is likelier than usual."], "structure": {"origin_choice": 2, "cell": {"a": 8.546, "c": 7.909}, "sites": [["Ga", "4a", 0, 0.75, 0.125], ["Pa", "4b", 0, 0.25, 0.375], ["S", "16h", 0, 0.0655, 0.6717]], "relaxed_in": "r²SCAN", "starting_structure": "a calculated one from the Alexandria database"}, "values": {"band_gap_eV": 1.8, "gap_type": "indirect", "valence_top_at": "near k = (0, 0, 0.32)", "conduction_bottom_at": "Γ", "least_direct_gap_eV": 1.85, "least_direct_gap_at": "Γ", "band_gap_with_spin_orbit_eV": 1.79, "gap_type_with_spin_orbit": "direct, or nearly so", "least_direct_gap_with_spin_orbit_eV": 1.79}, "ground_state": {"method": "r²SCAN", "program": "dft", "energy_above_hull_meV_per_atom": 64, "band_gap_eV": 1.14, "band_gap_with_spin_orbit_eV": 1.09, "magnetic_order": "none"}, "notes_on_the_results": {"notes": ["At their nearest, the two edges' k-points lie 0.25 Å⁻¹ apart."]}, "run_times": {"this_property": ["HSE06 single point with band energies, 2 runs (12 atoms): 32 s (3×3×3 k-mesh, bands at 1 k-point) and 80 s (4×4×4 k-mesh, bands at 3 k-points) on 16 vCPUs (Intel Xeon).", "HSE06+SOC single point with band energies (12 atoms, 3×3×3 k-mesh, bands at 1 k-point): 3.4 min on 16 vCPUs (Intel Xeon).", "Together these used 85 vCPU-minutes."]}}